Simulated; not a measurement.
{"series": "Loss of SH from M(SH)3 as a radical, in the gas", "what_changes": "the central atom, M", "about": "These values are gathered from the members' own records, and the series may have further members that aren't given here. A pair of members is compared in the methods that have both. The methods disagree on it if two put it in opposite orders, each by more than any stated margin, and it's otherwise too close to tell if one is within that margin. Signs are counted likewise. A percentage is null where the mean size is within the margin. Agreement between methods doesn't show that they're right.", "quantities": [{"quantity": "the reaction's enthalpy at 298 K, in kJ/mol", "methods_and_checks": [{"for": ["Sc(SH)3", "Y(SH)3", "La(SH)3"], "about": "Single points, in Gaussian bases, on PBE0-D3(BJ) structures, with shared vibrational and spin–orbit terms. CCSD(T) is in a triple-zeta basis, with MP2's correction to quadruple zeta. A member may never have been made. The check that follows covers only the members that are marked as within it. On 30 measured transition metals' bond enthalpies (nearly all to F, Cl or methyl, and none of them to Zr or Hf), ωB97M-V is off by a mean of 18 kJ/mol (4.8%), and passes the marks that were set beforehand."}, {"for": ["B(SH)3", "Al(SH)3", "Ga(SH)3", "In(SH)3", "P(SH)3", "As(SH)3", "Sb(SH)3", "Bi(SH)3"], "about": "Single points, in Gaussian bases, on PBE0-D3(BJ) structures, with shared vibrational and spin–orbit terms. CCSD(T) is in a triple-zeta basis, with MP2's correction to quadruple zeta. A member may never have been made. The check that follows covers only the members that are marked as within it. On 36 measured main-group bond enthalpies (nearly all to H, halogens or alkyls, and none of them to Ga or In), ωB97M-V is off by a mean of 10 kJ/mol (3.1%), and passes the marks that were set beforehand."}], "members": [{"member": "Sc(SH)3", "ωB97M-V": 377.2, "PBE0-D3(BJ)": 380.6, "r²SCAN-D4": 387.5, "ωB97M(2)": 384.3, "CCSD(T)": 386.3}, {"member": "Y(SH)3", "ωB97M-V": 402.5, "PBE0-D3(BJ)": 392.6, "r²SCAN-D4": 398.2, "ωB97M(2)": 391.9, "CCSD(T)": 395.5}, {"member": "La(SH)3", "ωB97M-V": 401.7, "PBE0-D3(BJ)": 388.1, "r²SCAN-D4": 385.0, "ωB97M(2)": 391.1, "CCSD(T)": 386.4}, {"member": "B(SH)3", "ωB97M-V": 426.4, "PBE0-D3(BJ)": 414.5, "r²SCAN-D4": 401.2, "ωB97M(2)": 425.8, "CCSD(T)": 416.6}, {"member": "Al(SH)3", "ωB97M-V": 393.4, "PBE0-D3(BJ)": 376.3, "r²SCAN-D4": 373.6, "ωB97M(2)": 388.9, "CCSD(T)": 384.7}, {"member": "Ga(SH)3", "ωB97M-V": 337.1, "PBE0-D3(BJ)": 333.1, "r²SCAN-D4": 328.4, "ωB97M(2)": 343.0, "CCSD(T)": 340.2}, {"member": "In(SH)3", "ωB97M-V": 303.3, "PBE0-D3(BJ)": 295.2, "r²SCAN-D4": 289.0, "ωB97M(2)": 304.5, "CCSD(T)": 297.5}, {"member": "P(SH)3", "ωB97M-V": 258.5, "PBE0-D3(BJ)": 253.5, "r²SCAN-D4": 244.2, "ωB97M(2)": 257.9, "CCSD(T)": 249.3}, {"member": "As(SH)3", "ωB97M-V": 238.4, "PBE0-D3(BJ)": 241.0, "r²SCAN-D4": 233.2, "ωB97M(2)": 243.3, "CCSD(T)": 234.9}, {"member": "Sb(SH)3", "ωB97M-V": 247.4, "PBE0-D3(BJ)": 251.0, "r²SCAN-D4": 245.1, "ωB97M(2)": 251.9, "CCSD(T)": 244.7}, {"member": "Bi(SH)3", "ωB97M-V": 220.5, "PBE0-D3(BJ)": 226.6, "r²SCAN-D4": 222.1, "ωB97M(2)": 225.8, "CCSD(T)": 221.0}], "agreement": {"margin": 4.0, "all methods": {"on_each_member's_sign": {"agree": 11, "disagree": 0}, "on_each_pair's_order": {"agree": 48, "disagree": 1, "too_close_to_tell": 6}}, "PBE0-D3(BJ) against ωB97M-V": {"on_each_member's_sign": {"agree": 11, "disagree": 0}, "on_each_pair's_order": {"agree": 52, "disagree": 1, "too_close_to_tell": 2}, "mean_difference": -4.9, "mean_absolute_difference_as_percent_of_the_mean_size": 2.4, "mean_absolute_difference_in_changes_between_members_as_percent_of_their_mean_size": 10.4}, "r²SCAN-D4 against ωB97M-V": {"on_each_member's_sign": {"agree": 11, "disagree": 0}, "on_each_pair's_order": {"agree": 50, "disagree": 1, "too_close_to_tell": 4}, "mean_difference": -8.99, "mean_absolute_difference_as_percent_of_the_mean_size": 3.4, "mean_absolute_difference_in_changes_between_members_as_percent_of_their_mean_size": 13.5}, "ωB97M(2) against ωB97M-V": {"on_each_member's_sign": {"agree": 11, "disagree": 0}, "on_each_pair's_order": {"agree": 52, "disagree": 0, "too_close_to_tell": 3}, "mean_difference": 0.182, "mean_absolute_difference_as_percent_of_the_mean_size": 1.5, "mean_absolute_difference_in_changes_between_members_as_percent_of_their_mean_size": 8.0}, "CCSD(T) against ωB97M-V": {"on_each_member's_sign": {"agree": 11, "disagree": 0}, "on_each_pair's_order": {"agree": 51, "disagree": 0, "too_close_to_tell": 4}, "mean_difference": -4.48, "mean_absolute_difference_as_percent_of_the_mean_size": 2.1, "mean_absolute_difference_in_changes_between_members_as_percent_of_their_mean_size": 8.8}}}, {"quantity": "the length of the bond that breaks, in Å", "methods_and_checks": ["Relaxed in PBE0-D3(BJ), in the DFT code. On 33 measured gas-phase bond lengths, PBE0-D3(BJ) is off by a mean of 0.009 Å (0.5%), and passes the marks that were set beforehand."], "members": [{"member": "Sc(SH)3", "PBE0-D3(BJ)": 2.382}, {"member": "Y(SH)3", "PBE0-D3(BJ)": 2.544}, {"member": "La(SH)3", "PBE0-D3(BJ)": 2.685}, {"member": "B(SH)3", "PBE0-D3(BJ)": 1.801}, {"member": "Al(SH)3", "PBE0-D3(BJ)": 2.176}, {"member": "Ga(SH)3", "PBE0-D3(BJ)": 2.186}, {"member": "In(SH)3", "PBE0-D3(BJ)": 2.378}, {"member": "P(SH)3", "PBE0-D3(BJ)": 2.123}, {"member": "As(SH)3", "PBE0-D3(BJ)": 2.245}, {"member": "Sb(SH)3", "PBE0-D3(BJ)": 2.43}, {"member": "Bi(SH)3", "PBE0-D3(BJ)": 2.518}]}]}